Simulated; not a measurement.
{"formula": "MgZr3P4", "space_group": "P2/c", "property": "orbital make-up of the electronic states", "method": {"name": "r²SCAN, with Löwdin's projections of the states", "program": "our DFT code", "known_error": "In our tests on 61 crystals, our DFT code and VASP agreed within 0.05 eV on a centre and 1 point on a share nine times in ten, but another choice of orbitals often changes a share by 10 to 60% of itself, and typically moves a centre by 0.1 eV, or by 0.3 for an early metal's d and 0.7 for a metal's p."}, "notes": ["Our DFT code projects the states on free atoms' orbitals, made orthogonal by Löwdin's method, and our own script averages over energy, so counts and shares are approximate.", "A shell's centre is the mean energy of the middle 80% of its filled states, over all its element's atoms, and its marks are the means around their 10% and 90% points. Its count includes its share of the bonds, so a formally empty shell has one too.", "Energies are from the Fermi level, and states are counted down to −17 eV. A shell may have gaps between its marks, so its centre is a mean and needn't be a level. Weight in a distant band can pull a mark far out, and the centre too.", "Densities of states are of both spins, and are converged to about 5%, except beside narrow peaks and in dips. Those at the Fermi level are averaged over about 0.1 eV, so beside a steep edge they take in its tail.", "The rest of the states lies in shells that aren't named, such as most elements' outer s, or in no orbital, as between the atoms. Most metals' empty p shells aren't projected on, so their neighbours' counts and shares take in part of that weight."], "structure": {"cell": {"a": 6.506, "b": 7.506, "c": 6.482, "beta": 109.42}, "sites": [["Mg", "2e", 0, 0.1168, 0.25], ["Zr", "2e", 0, 0.6211, 0.25], ["Zr", "2f", 0.5, 0.3778, 0.25], ["Zr", "2f", 0.5, 0.8735, 0.25], ["P", "4g", 0.249, 0.3715, 0.4978], ["P", "4g", 0.2497, 0.1265, 0.0021]], "relaxed_in": "r²SCAN", "starting_structure": "a calculated one from the Alexandria database"}, "values": {"filled_shells": {"Zr 4d": {"electrons_per_atom": 3.0, "centre_eV": null, "lower_mark_eV": null, "upper_mark_eV": -0.6}, "P 3p": {"electrons_per_atom": 4.1, "centre_eV": -3.57, "lower_mark_eV": -5.3, "upper_mark_eV": -1.8}}, "states_at_the_fermi_level_per_eV_per_atom": 0.36, "mean_states_per_eV_per_atom_in_ranges_from_the_fermi_level": {"−1.5 to 0 eV": 0.21, "−0.3 to 0 eV": 0.34, "0 to 0.3 eV": 0.3, "0 to 1.5 eV": 0.48}, "shares_at_the_fermi_level_percent": {"Zr 4d": 75, "P 3p": 17, "the rest": 8}, "states_at_the_fermi_level_per_eV_per_atom_of_its_element": {"Zr 4d": 0.72, "P 3p": 0.12}}, "ground_state": {"method": "r²SCAN", "program": "our DFT code", "energy_above_hull_meV_per_atom": 30, "magnetic_order": "none"}, "notes_on_the_results": {"notes": ["Part of Zr 4d lies far down, among the s bands, which pull its lower mark down to −8.6 eV, and can pull its centre too, which comes out at −3.49 eV, so neither is given as a value.", "Within 1.5 eV of the Fermi level the density of states, per eV and atom and averaged over about 0.1 eV, is highest (0.76) at +1.45 eV. Within 1.5 eV of the Fermi level it is lowest (0.13) at −1.05 eV."]}, "run_times": {"this_property": ["Our DFT code, r²SCAN single point with density of states (16 atoms, 180 k-points, 1,089-point k-mesh for the density of states): 39 s on 16 vCPUs (AMD EPYC)."]}}